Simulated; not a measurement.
{"material": "Sr(111) on Mo₂C(110) (ζ-Fe₂N structure)", "family": "metal films on conducting carbides and nitrides", "design": {"metal": "Sr(111)", "substrate": "Mo2C(110)"}, "interface": "Sr(111) on Mo₂C(110) (ζ-Fe₂N structure)", "metal_structure": "fcc", "model": "A clean film on a clean face, at 0 K. It is strained to a common cell with at least six of its atoms to a layer, and never to a smaller one or a multiple of that, even where the two lattices match, so it usually meets the face at many different sites. The work of adhesion is the work to part them, or twice the metal's surface energy if that is less. The contact angle follows from it by the Young–Dupré equation.", "method": "r²SCAN+rVV10 with PAW at 450 eV, in the DFT code. The learned potential PET-MAD searched for the face's reconstruction and the film's placing, and DFT relaxed the lowest that it found, with the ceramic's lower half held and the film's outer layers rigid. There is no dipole correction. Each material's crystal and surface energy, and an insulator's band edges, were calculated once beforehand, and aren't among this design's timed runs.", "check_against_measurements": {"summary": "The work of adhesion was compared with published wetting, mostly read at second hand (Samsonov 1980, Xiao 1996, Nicholas 1998, Frage 2002, and others). Nearly all is of liquid drops, whose works were divided by 0.78, the median ratio of the liquids' measured tensions to the calculated surface energies. Only six pairs on these crystals were scored, too few for a verdict. Changes between Ag, Cu, Co and Ni on TiN were 0.89 J/m² off, against 1.68 for predicting none. The one change of substrate was 2.7 J/m² off, against a single doubtful angle for Co on ZrN, so the least change is supported only for a change of metal. On TiN and TiC, Ag, Cu, Co and Sn came out 0.5 to 1.2 J/m² too high. Pairs that reacted in the laboratory or were disputed were left out, though some are allowed here, such as Co on TiC. The angle was not scored, and the height is unchecked. Those six are all on the rock salt structure. Two that were found later, Cu on Mo₂C and Ag on Ti₂SnC, were missed by 0.1 and 0.2 J/m². The second was calculated to wet fully, so its value is just twice silver's surface energy. The other structures are unchecked, as are films of Sb, Bi and compounds.", "properties": {"work of adhesion": {"bar": "missed, with an error in a change of 1.30 J/m² where at most 0.45 was allowed, on 4 independent changes where 8 were needed", "least_change_taken_as_resolved": "1.5 J/m²"}}}, "known_limit": "The work to part is the strained film's, while the metal's surface energy is the unstrained one. The contact angle, the cap on the work of adhesion and any interface energy therefore mix the two, and may be biased where the strain changes the film's area by over 5%, as it does in this cell. The size of that bias wasn't calculated.", "warnings": ["To fit the cell, the film is strained by over 7% in one direction, far more than a thick film would hold. The work to part is that strained film's, while the metal's surface energy, which sets the contact angle and caps the work of adhesion, is the unstrained one."], "caution": "Some of these results are doubtful; see the notes after them.", "work_of_adhesion_J_per_m2": 0.86, "work_to_part_J_per_m2": 2.23, "work_to_part_before_sides_relax_J_per_m2": 2.49, "work_to_part_by_PET_MAD_J_per_m2": 1.86, "given_back_as_sides_relax_J_per_m2": {"film": 0.15, "ceramic": 0.11}, "contact_angle_degrees": 0, "metal_surface_energy_J_per_m2": 0.43, "ceramic_surface_energy_mean_of_both_faces_J_per_m2": 3.33, "first_layer_above_highest_ceramic_atom_angstrom": 2.1, "first_layer_to_nearest_ceramic_atom": {"Sr–Mo": {"least_angstrom": 3.03, "mean_angstrom": 3.22, "film_atoms": 8, "film_atoms_near_the_least": 6, "near_means_within_angstrom": 0.35}, "Sr–C": {"least_angstrom": 2.76, "mean_angstrom": 3.11, "film_atoms": 8, "film_atoms_near_the_least": 6, "near_means_within_angstrom": 0.35}}, "in_the_top_angstrom_of_a_cell_of_the_bare_face": "4 Mo and 2 C", "area_angstrom2": 119.5, "film_principal_strains": [0.0317, -0.0912], "angle_as_laid_between_film_shortest_in_plane_bond_and_face_shortest_repeat_degrees": 0.0, "k_mesh": [3, 2, 1], "crystals": ["Mo₂C is indexed in Pbcn, with a = 4.718 Å, b = 6.040 Å, c = 5.197 Å, as DFT relaxed it. It started from the Materials Project's entry mp-1552, which PET-MAD relaxed first."], "structure_relaxed_by_PET_MAD": {"cell_angstrom": [[-7.664, 0.0, 0.0], [0.0, -15.592, 0.0], [0.0, 0.0, 33.711]], "elements": ["Mo", "Mo", "Mo", "Mo", "Mo", "Mo", "Mo", "Mo", "Mo", "Mo", "Mo", "Mo", "C", "C", "C", "C", "C", "C", "C", "C", "C", "C", "C", "C", "Mo", "Mo", "Mo", "Mo", "Mo", "Mo", "Mo", "Mo", "Mo", "Mo", "Mo", "Mo", "Mo", "Mo", "Mo", "Mo", "Mo", "Mo", "Mo", "Mo", "Mo", "Mo", "Mo", "Mo", "C", "C", "C", "C", "C", "C", "C", "C", "C", "C", "C", "C", "Mo", "Mo", "Mo", "Mo", "Mo", "Mo", "Mo", "Mo", "Mo", "Mo", "Mo", "Mo", "Mo", "Mo", "Mo", "Mo", "Mo", "Mo", "Mo", "Mo", "Mo", "Mo", "Mo", "Mo", "C", "C", "C", "C", "C", "C", "C", "C", "C", "C", "C", "C", "Mo", "Mo", "Mo", "Mo", "Mo", "Mo", "Mo", "Mo", "Mo", "Mo", "Mo", "Mo", "Sr", "Sr", "Sr", "Sr", "Sr", "Sr", "Sr", "Sr", "Sr", "Sr", "Sr", "Sr", "Sr", "Sr", "Sr", "Sr", "Sr", "Sr", "Sr", "Sr", "Sr", "Sr", "Sr", "Sr", "Sr", "Sr", "Sr", "Sr", "Sr", "Sr", "Sr", "Sr"], "positions_angstrom": [[-3.366, -8.186, 5.5], [-3.366, -2.988, 5.5], [-3.366, -13.383, 5.5], [-7.199, -10.007, 5.5], [-7.199, -4.809, 5.5], [-7.199, -15.204, 5.5], [-0.824, -7.283, 6.356], [-0.824, -2.085, 6.356], [-0.824, -12.48, 6.356], [-4.656, -5.712, 6.356], [-4.656, -0.514, 6.356], [-4.656, -10.909, 6.356], [-2.696, -6.386, 5.951], [-2.696, -1.188, 5.951], [-2.696, -11.583, 5.951], [-6.528, -6.607, 5.952], [-6.528, -1.41, 5.952], [-6.528, -11.805, 5.952], [-0.053, -9.089, 7.166], [-0.053, -3.892, 7.166], [-0.053, -14.287, 7.166], [-3.885, -9.102, 7.166], [-3.885, -3.905, 7.166], [-3.885, -14.3, 7.166], [-1.97, -10.02, 7.127], [-1.97, -4.823, 7.127], [-1.97, -15.218, 7.127], [-5.802, -8.171, 7.127], [-5.802, -2.974, 7.127], [-5.802, -13.369, 7.127], [-6.932, -5.63, 8.102], [-6.932, -0.432, 8.102], [-6.932, -10.827, 8.102], [-3.101, -7.365, 8.102], [-3.101, -2.167, 8.102], [-3.101, -12.562, 8.102], [-0.57, -8.189, 8.992], [-0.57, -2.992, 8.992], [-0.57, -13.386, 8.992], [-4.404, -10.002, 8.992], [-4.404, -4.805, 8.992], [-4.404, -15.2, 8.992], [-5.556, -7.382, 9.909], [-5.556, -2.185, 9.909], [-5.556, -12.58, 9.909], [-1.724, -5.612, 9.909], [-1.724, -0.414, 9.909], [-1.724, -10.809, 9.909], [-7.485, -6.497, 9.95], [-7.485, -1.299, 9.95], [-7.485, -11.694, 9.95], [-3.652, -6.497, 9.95], [-3.652, -1.299, 9.95], [-3.652, -11.694, 9.95], [-4.806, -9.097, 10.851], [-4.829, -3.887, 10.864], [-4.821, -14.308, 10.853], [-0.973, -9.094, 10.851], [-0.989, -3.884, 10.854], [-0.995, -14.305, 10.865], [-6.731, -9.982, 10.873], [-6.75, -4.788, 10.913], [-6.75, -15.189, 10.908], [-2.898, -8.21, 10.868], [-2.917, -3.005, 10.905], [-2.916, -13.405, 10.911], [-4.044, -5.57, 11.797], [-4.074, -0.408, 11.834], [-4.052, -10.789, 11.809], [-0.223, -7.399, 11.81], [-0.244, -2.19, 11.835], [-0.21, -12.622, 11.798], [-5.284, -8.215, 12.707], [-5.348, -3.012, 12.73], [-5.29, -13.433, 12.712], [-1.458, -9.975, 12.707], [-1.459, -4.757, 12.715], [-1.52, -15.178, 12.731], [-6.471, -5.574, 13.699], [-6.498, -0.389, 13.772], [-6.411, -10.688, 13.635], [-2.582, -7.503, 13.637], [-2.666, -2.21, 13.771], [-2.637, -12.614, 13.698], [-4.557, -6.478, 13.586], [-4.579, -1.272, 13.702], [-4.534, -11.688, 13.666], [-0.703, -6.502, 13.667], [-0.748, -1.326, 13.701], [-0.723, -11.71, 13.584], [-1.745, -9.105, 14.742], [-1.921, -3.844, 14.785], [-1.934, -14.199, 14.81], [-5.575, -9.079, 14.737], [-5.766, -3.984, 14.806], [-5.757, -14.342, 14.772], [-7.494, -8.233, 14.537], [-7.668, -3.096, 14.553], [-7.649, -13.472, 14.443], [-3.664, -9.956, 14.54], [-3.816, -4.714, 14.442], [-3.835, -15.092, 14.561], [-1.424, -5.696, 15.331], [-1.21, -0.346, 15.415], [-0.778, -10.783, 15.333], [-4.609, -7.396, 15.336], [-5.038, -2.245, 15.417], [-5.238, -12.5, 15.33], [-9.79, -8.274, 17.336], [-6.438, -5.679, 17.082], [-10.242, -12.52, 17.086], [-5.961, -9.916, 17.33], [-11.063, -16.016, 17.906], [-6.696, -14.159, 17.458], [-10.566, -19.662, 17.478], [-7.252, -17.78, 17.891], [-5.015, -8.059, 21.127], [-8.862, -6.106, 21.095], [-5.03, -12.06, 21.088], [-8.847, -10.102, 21.126], [-5.256, -15.901, 21.42], [-8.963, -14.025, 21.18], [-5.132, -19.725, 21.181], [-9.089, -17.853, 21.424], [-7.366, -8.104, 24.709], [-3.534, -6.156, 24.709], [-7.366, -12.003, 24.709], [-3.534, -10.054, 24.709], [-7.366, -15.901, 24.709], [-3.534, -13.952, 24.709], [-7.366, -19.799, 24.709], [-3.534, -17.85, 24.709], [-9.921, -8.105, 28.211], [-6.089, -6.156, 28.211], [-9.921, -12.003, 28.211], [-6.089, -10.054, 28.211], [-9.921, -15.901, 28.211], [-6.089, -13.952, 28.211], [-9.921, -19.799, 28.211], [-6.089, -17.85, 28.211]]}, "structure_relaxed_by_DFT": {"cell_angstrom": [[-7.664, 0.0, 0.0], [0.0, -15.592, 0.0], [0.0, 0.0, 33.711]], "elements": ["Mo", "Mo", "Mo", "Mo", "Mo", "Mo", "Mo", "Mo", "Mo", "Mo", "Mo", "Mo", "C", "C", "C", "C", "C", "C", "C", "C", "C", "C", "C", "C", "Mo", "Mo", "Mo", "Mo", "Mo", "Mo", "Mo", "Mo", "Mo", "Mo", "Mo", "Mo", "Mo", "Mo", "Mo", "Mo", "Mo", "Mo", "Mo", "Mo", "Mo", "Mo", "Mo", "Mo", "C", "C", "C", "C", "C", "C", "C", "C", "C", "C", "C", "C", "Mo", "Mo", "Mo", "Mo", "Mo", "Mo", "Mo", "Mo", "Mo", "Mo", "Mo", "Mo", "Mo", "Mo", "Mo", "Mo", "Mo", "Mo", "Mo", "Mo", "Mo", "Mo", "Mo", "Mo", "C", "C", "C", "C", "C", "C", "C", "C", "C", "C", "C", "C", "Mo", "Mo", "Mo", "Mo", "Mo", "Mo", "Mo", "Mo", "Mo", "Mo", "Mo", "Mo", "Sr", "Sr", "Sr", "Sr", "Sr", "Sr", "Sr", "Sr", "Sr", "Sr", "Sr", "Sr", "Sr", "Sr", "Sr", "Sr", "Sr", "Sr", "Sr", "Sr", "Sr", "Sr", "Sr", "Sr", "Sr", "Sr", "Sr", "Sr", "Sr", "Sr", "Sr", "Sr"], "positions_angstrom": [[-3.366, -8.186, 5.5], [-3.366, -2.988, 5.5], [-3.366, -13.383, 5.5], [-7.199, -10.007, 5.5], [-7.199, -4.809, 5.5], [-7.199, -15.204, 5.5], [-0.824, -7.283, 6.356], [-0.824, -2.085, 6.356], [-0.824, -12.48, 6.356], [-4.656, -5.712, 6.356], [-4.656, -0.514, 6.356], [-4.656, -10.909, 6.356], [-2.696, -6.386, 5.951], [-2.696, -1.188, 5.951], [-2.696, -11.583, 5.951], [-6.528, -6.607, 5.952], [-6.528, -1.41, 5.952], [-6.528, -11.805, 5.952], [-0.053, -9.089, 7.166], [-0.053, -3.892, 7.166], [-0.053, -14.287, 7.166], [-3.885, -9.102, 7.166], [-3.885, -3.905, 7.166], [-3.885, -14.3, 7.166], [-1.97, -10.02, 7.127], [-1.97, -4.823, 7.127], [-1.97, -15.218, 7.127], [-5.802, -8.171, 7.127], [-5.802, -2.974, 7.127], [-5.802, -13.369, 7.127], [-6.932, -5.63, 8.102], [-6.932, -0.432, 8.102], [-6.932, -10.827, 8.102], [-3.101, -7.365, 8.102], [-3.101, -2.167, 8.102], [-3.101, -12.562, 8.102], [-0.57, -8.189, 8.992], [-0.57, -2.992, 8.992], [-0.57, -13.386, 8.992], [-4.404, -10.002, 8.992], [-4.404, -4.805, 8.992], [-4.404, -15.2, 8.992], [-5.556, -7.382, 9.909], [-5.556, -2.185, 9.909], [-5.556, -12.58, 9.909], [-1.724, -5.612, 9.909], [-1.724, -0.414, 9.909], [-1.724, -10.809, 9.909], [-7.485, -6.497, 9.95], [-7.485, -1.299, 9.95], [-7.485, -11.694, 9.95], [-3.652, -6.497, 9.95], [-3.652, -1.299, 9.95], [-3.652, -11.694, 9.95], [-4.804, -9.101, 10.868], [-4.816, -3.896, 10.878], [-4.813, -14.308, 10.869], [-0.973, -9.09, 10.868], [-0.981, -3.884, 10.868], [-0.984, -14.296, 10.877], [-6.737, -9.974, 10.852], [-6.748, -4.773, 10.879], [-6.751, -15.178, 10.883], [-2.905, -8.216, 10.855], [-2.919, -3.014, 10.881], [-2.916, -13.418, 10.879], [-4.053, -5.589, 11.809], [-4.071, -0.408, 11.831], [-4.04, -10.792, 11.801], [-0.208, -7.399, 11.801], [-0.238, -2.192, 11.831], [-0.222, -12.603, 11.808], [-5.362, -8.22, 12.692], [-5.391, -3.009, 12.72], [-5.365, -13.422, 12.699], [-1.529, -9.969, 12.693], [-1.538, -4.769, 12.698], [-1.56, -15.182, 12.72], [-6.504, -5.574, 13.675], [-6.538, -0.38, 13.726], [-6.477, -10.742, 13.622], [-2.645, -7.447, 13.628], [-2.707, -2.213, 13.733], [-2.67, -12.617, 13.676], [-4.591, -6.495, 13.609], [-4.618, -1.268, 13.687], [-4.57, -11.67, 13.626], [-0.739, -6.521, 13.622], [-0.786, -1.332, 13.681], [-0.76, -11.696, 13.606], [-1.891, -9.052, 14.735], [-1.987, -3.848, 14.778], [-1.969, -14.22, 14.824], [-5.727, -9.144, 14.734], [-5.805, -3.973, 14.823], [-5.809, -14.336, 14.778], [-7.605, -8.254, 14.566], [-7.708, -3.11, 14.567], [-7.694, -13.472, 14.466], [-3.77, -9.934, 14.563], [-3.866, -4.717, 14.467], [-3.87, -15.083, 14.565], [-1.335, -5.66, 15.305], [-1.233, -0.382, 15.402], [-0.971, -10.73, 15.336], [-4.816, -7.466, 15.336], [-5.098, -2.209, 15.405], [-5.182, -12.52, 15.308], [-9.869, -8.223, 17.353], [-6.373, -5.631, 17.175], [-10.208, -12.551, 17.173], [-6.037, -9.962, 17.358], [-11.008, -15.998, 17.988], [-6.649, -14.235, 17.499], [-10.484, -19.532, 17.491], [-7.178, -17.779, 18.012], [-4.957, -8.053, 21.04], [-8.799, -6.101, 20.991], [-4.968, -12.069, 20.995], [-8.789, -10.118, 21.044], [-5.199, -15.897, 21.454], [-8.902, -14.028, 21.19], [-5.067, -19.737, 21.193], [-9.032, -17.867, 21.46], [-7.354, -8.107, 24.715], [-3.522, -6.158, 24.715], [-7.354, -12.006, 24.715], [-3.522, -10.056, 24.715], [-7.354, -15.904, 24.715], [-3.522, -13.955, 24.715], [-7.354, -19.802, 24.715], [-3.522, -17.853, 24.715], [-9.909, -8.108, 28.217], [-6.077, -6.158, 28.217], [-9.909, -12.006, 28.217], [-6.077, -10.057, 28.217], [-9.909, -15.904, 28.217], [-6.077, -13.955, 28.217], [-9.909, -19.802, 28.217], [-6.077, -17.853, 28.217]]}, "work_of_adhesion_is_capped": "The calculated work to part is larger than the metal's own work of cohesion, so the work of adhesion is the latter. The work to part is the interface's, and a margin of under about 0.1 J/m² doesn't settle which would break first.", "notes_on_the_results": {"warnings": ["The first layer's atoms have moved sideways against one another by 0.5 Å in rms, so that layer has turned or rearranged under the rest of the film, and the results are for that structure. In PET-MAD this placing takes 1.86 J/m² to part, against a median of 1.86 for all 16."]}, "run_times": ["search of a film's placings with PET-MAD (140 atoms): 129 s on 16 vCPUs (AMD EPYC).", "r²SCAN+rVV10 relaxation of a slab, 5 runs (32 to 140 atoms): 76 to 1,774 s each on 16 vCPUs (AMD EPYC, Intel Xeon)."]}